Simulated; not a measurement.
{"formula": "Rb2K6Au2O", "space_group": "P-31m", "property": "Mössbauer parameters", "of": {"nucleus": "197Au"}, "method": {"name": "r²SCAN", "program": "dft", "known_error": "Those of linear gold(I) were 11 to 38% too small, and those of square-planar gold(III) up to 1.9 mm/s off, most of all where the measured one is near zero."}, "notes": ["Spin–orbit coupling is left out, which can move the gradients at and beside Au. In our tests it moved some heavy elements' by next to nothing, and Bi's in Bi₂Se₃ by over half.", "The line was fitted to shifts from −1.47 to +2.45 mm/s, so one outside that range may be further off."], "structure": {"cell": {"a": 8.411, "c": 8.383}, "sites": [["Rb", "2c", "1/3", "2/3", 0], ["K", "6k", 0.2629, 0, 0.3353], ["Au", "2d", "1/3", "2/3", 0.5], ["O", "1b", 0, 0, 0.5]], "relaxed_in": "r²SCAN", "starting_structure": "a calculated one from the Alexandria database"}, "values": {"sites": {"Au": {"isomer_shift_mm_per_s": null, "quadrupole_splitting_mm_per_s": -0.57, "Vzz_1e21_V_per_m2": -5.39, "asymmetry": 0, "Vzz_axis": "along c"}}}, "ground_state": {"method": "r²SCAN", "program": "dft", "energy_above_hull_meV_per_atom": 58, "magnetic_order": "none"}, "notes_on_the_results": {"notes": ["The parameters are for atoms at rest. Velocities are for the γ ray of 77.3 keV. The splitting has the sign of eQVzz, for the ground level's tabulated quadrupole moment Q of +547 mb (Stone, IAEA, INDC(NDS)-0833, 2021).", "At Au the isomer shift comes out as +7.40 mm/s.", "At Au, a coarser mesh of k-points changes the quadrupole splitting by 0.03 mm/s.", "By Löwdin's projections in the DFT code, Au's d orbitals hold 9.95 electrons, and dxy + dx²−y² − (dxz + dyz)/2 − dz² is 0.00, with z along the axis of Vzz. These counts move charge from anions to cations, so they compare only between sites with like neighbours, and to about 0.03 electron. A positive imbalance makes Vzz more positive, but uneven p orbitals, which aren't counted, often outweigh it.", "The isomer shift is against a source in Pt, from the density at the nucleus by a straight line that is fitted to the measured shifts of 12 sites. It misses those by nearly a fifth of their range, so the shift isn't given as a value.", "The remaining notes are on the crystal's structure and ground state.", "The crystal's relaxation began in space group C2/m with 11 atoms in the primitive cell, and ended within 0.03 Å of the higher symmetry of space group P-31m."]}, "run_times": {"this_property": ["r²SCAN single point with electric field gradients (11 atoms, 448 k-points): 4.9 min on 4 vCPUs (Intel Xeon).", "r²SCAN single point with electric field gradients on a coarser k-mesh as a check (11 atoms, 180 k-points): 56 s on 4 vCPUs (Intel Xeon).", "r²SCAN single point (11 atoms, 180 k-points): 21 s on 16 vCPUs (Intel Xeon).", "Together these used 29 vCPU-minutes."]}}